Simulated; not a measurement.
{"formula": "Mg14FeAlO16", "space_group": "Pmmm", "property": "Bader charges", "method": {"name": "r²SCAN+U (U = 2.5 eV on Fe), with Bader's analysis of the density", "program": "our DFT code", "known_error": "In our tests on over 100 crystals, our DFT code's and VASP's mean charges of an element differed by 0.01 e in the median, and by about 0.3 e at most, in perchlorates, where our DFT code's match a calculation with all the electrons."}, "notes": ["Sites are numbered by element in the order of the structure's list, and are given only where an element's atoms differ by 0.05 e or more.", "A Bader charge is not an oxidation state: in a salt it's usually smaller, and in an alloy it also counts how the atoms share the space.", "Our own script averages the atoms' charges, and gives any maximum of the density on a bond between two like atoms of a non-metal or metalloid to those atoms.", "The remaining notes are on the crystal's structure and ground state.", "In our tests on oxides, the gap in r²SCAN with a U missed measured ones by 0.5 eV on average, and was about as often too wide as too narrow.", "r²SCAN+U can choose the wrong magnetic order, or give one to a crystal that really has none."], "caution": "The crystal's structure or ground state is in some doubt; see the notes after the results.", "structure": {"cell": {"a": 4.194, "b": 8.402, "c": 8.45}, "sites": [["Mg", "1a", 0, 0, 0], ["Mg", "1c", 0, 0, 0.5], ["Mg", "2o", 0.5, 0.2514, 0], ["Mg", "2p", 0.5, 0.2504, 0.5], ["Mg", "2s", 0.5, 0, 0.2485], ["Mg", "2t", 0.5, 0.5, 0.2441], ["Mg", "4u", 0, 0.2525, 0.2453], ["Fe", "1e", 0, 0.5, 0], ["Al", "1g", 0, 0.5, 0.5], ["O", "1b", 0.5, 0, 0], ["O", "1d", 0.5, 0, 0.5], ["O", "1f", 0.5, 0.5, 0], ["O", "1h", 0.5, 0.5, 0.5], ["O", "2m", 0, 0.2378, 0], ["O", "2n", 0, 0.2631, 0.5], ["O", "2q", 0, 0, 0.2557], ["O", "2r", 0, 0.5, 0.2841], ["O", "4v", 0.5, 0.251, 0.2507]], "relaxed_in": "r²SCAN+U (U = 2.5 eV on Fe)", "starting_structure": "a calculated one from the Materials Project"}, "values": {"mean_charges_e": {"Mg": 1.74, "Fe": 0.74, "Al": 2.57, "O": -1.73}, "charges_of_unlike_sites_e": {"O1": -1.74, "O2": -1.74, "O3": -1.66, "O4": -1.75, "O5": -1.71, "O6": -1.75, "O7": -1.74, "O8": -1.73, "O9": -1.74}, "mean_basin_volumes_Å3": {"Mg": 4.5, "Fe": 11.2, "Al": 3.3, "O": 13.8}}, "ground_state": {"method": "r²SCAN+U", "program": "our DFT code", "energy_above_hull_meV_per_atom": 86, "magnetic_order": "antiferromagnetic"}, "notes_on_the_results": {"notes": ["The remaining notes are on the crystal's structure and ground state.", "The lowest calculated mixture of competing phases rests on the fitted energy of Fe, with which that metal's compounds are usually off by 0.1 eV for each of its atoms, and seldom by over 0.3. Alloys and other metal-rich compounds of Fe are left out in r²SCAN+U, and one of them might lower the mixture."]}, "run_times": {"this_property": ["Our DFT code, r²SCAN+U single point with Bader charges (64 atoms, 75 k-points, spin-polarised): 84 s on 16 vCPUs (AMD EPYC)."]}}